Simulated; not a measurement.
{"material": "Pnma TiB(001) on P6₃/mmc TiSe(10-10)", "family": "joints between two conductors", "design": {"substrate": "TiSe", "film": "TiB", "fit": 1}, "method": "One abrupt interface between two stoichiometric slabs in vacuum, at 0 K, with the film strained to the substrate. Indices are on the axes of each space group's standard setting. Each crystal was relaxed beforehand in r²SCAN+rVV10 in VASP. The learned potential PET-MAD ranked its faces and endings, and with D3 chose the arrangement, and but for magnetic metals and some other magnets set the film's thinning and inner displacements and each slab's far face, which DFT holds as they are. r²SCAN+rVV10 in our DFT code (PAW, 480 eV, dipole correction) relaxed up to 6 Å on each side of the interface, and the same atoms of each slab alone, for up to three pairs of endings. The values are those of the pair with the highest work of separation less the cost of its two cuts, which is the potential's less what the bare slabs gain in DFT.", "check_against_measurements": {"summary": "The works were compared with published values for 30 pairs. The 6 pairs of solid elements, whose values rest on estimated surface energies, were 0.27 J/m² off (root mean square), but the 24 of a metal on a carbide, nitride or boride, mostly measured as liquid drops and then raised by 28% (the median by which the solid metals' calculated surface energies exceed their liquids' measured surface tensions), were 1.3 J/m² too high on average, and their differences hardly beat predicting none (1.15 against 1.26 J/m²). The work functions of 41 faces, nearly all of elements, were 0.31 eV off, and 0.11 eV too low on average. Works between other compounds, and the distance, are unchecked. About a fifth of the library was added after this comparison: most of its magnets, ordered alloys and semimetals, every crystal of over 24 atoms, and those with Pr, Nd or a noble gas.", "properties": {"work of separation": {"bar": "missed, with an error in a change of 1.18 J/m², against a bar of 0.45 and 1.44 for predicting no change", "least_change_taken_as_resolved": "1.45 J/m²"}, "contact potential": {"bar": "missed, with an error in a change of 0.41 eV, against a bar of 0.30 and 0.82 for predicting no change", "least_change_taken_as_resolved": "0.45 eV"}}}, "warnings": ["Nothing tests how far the two crystals would react in time, or whether this interface could be grown. Other faces, endings or oxygen contents can give very different values."], "caution": "Some of these results are doubtful; see the notes after them.", "substrate": {"formula": "TiSe", "space_group": "P6_3/mmc", "lattice_lengths_A": [3.415, 3.415, 6.753], "face": "(10-10)", "cells_in_the_ending": 1, "outer_planes_before_relaxing": "Se, Ti₂ at 1.0 Å, Se at 2.0 Å, Se at 3.0 Å", "on_the_relaxed_bare_face": "each element's outermost atom lies at a depth of 0.0 Å for Se and 1.3 Å for Ti", "bare_work_function_eV": 3.94}, "film": {"formula": "TiB", "space_group": "Pnma", "lattice_lengths_A": [6.101, 3.047, 4.554], "face": "(001)", "cells_in_the_ending": 1, "outer_planes_before_relaxing": "TiB, TiB at 1.1 Å, TiB at 2.3 Å", "on_the_relaxed_bare_face": "each element's outermost atom lies at a depth of 0.0 Å for Ti and 0.3 Å for B", "note": "The lattice lengths are the unstrained crystal's, and the bare levels the strained film's.", "bare_work_function_eV": 3.78}, "fit": "5 cells of TiB(001) on 4 of TiSe(10-10), with [1-10] along [1-210], in 92.2 Å² and 184 atoms; the film is strained by +0.1% and −0.9% in the plane and +0.3% along its normal", "values": {"work_of_separation_J_per_m2": 2.67, "shortest_distance_across_A": 2.09, "contact_potential_eV": -0.16}, "standard_errors": {}, "definitions": {"work_of_separation_J_per_m2": "The energy to part the interface into two relaxed slabs, with the film still strained.", "shortest_distance_across_A": "The shortest distance between an atom of the substrate and one of the film.", "contact_potential_eV": "The film's work function less the substrate's, on the bare faces that join."}, "search": ["the learned potential PET-MAD, with D3's dispersion, relaxed 30 placings of 3 pairs of endings, and has a work of separation of 2.99 J/m² for this one", "TiSe ends, before relaxing and in one cell of its face, in Se, Ti₂ at 1.0 Å, Se at 2.0 Å, Se at 3.0 Å", "TiB ends, before relaxing and in one cell of its face, in TiB, TiB at 1.1 Å, TiB at 2.3 Å"], "other_endings": ["in the same DFT with TiB ending in TiB, TiB at 1.3 Å, TiB at 2.3 Å, which ranks 0.56 J/m² behind: contact potential −0.33 eV and work of separation 2.05 J/m², with a bare work function of 3.61 eV for TiB and B–Se nearest across (its joined cell's furthest atom, of Ti, moved 1.56 Å; less sure, for a rearranged joined cell)", "in the same DFT with TiB ending in B, TiB at 1.0 Å, TiB at 2.2 Å, which ranks 0.56 J/m² behind: contact potential −0.07 eV and work of separation 2.32 J/m², with a bare work function of 3.87 eV for TiB and B–Se nearest across (its joined cell's furthest atom, of Ti, moved 2.06 Å; less sure, for a rearranged joined cell, the start of a reaction or of mixing and a slab that may have changed form)"], "bonding": "shortest distance across 2.09 Å (B–Se, the film's atom first); contacts within 1.17 times their covalent radii and 0.7 Å of both atoms' shortest: B–Se 2.2 per nm² at 2.09–2.21 Å, B–Ti 11.9 per nm² at 2.20–2.61 Å, Ti–Se 13.0 per nm² at 2.47–3.27 Å, Ti–Ti 9.8 per nm² at 2.72–3.38 Å", "structure": {"cell_A": [[6.829, 0.0, 0.0], [0.0, 13.506, 0.0], [0.0, 0.0, 38.4]], "symbols": "Se Ti Ti Se Se Ti Ti Se Se Ti Ti Se Se Ti Ti Se Se Ti Ti Se Se Ti Ti Se Se Ti Ti Se Se Ti Ti Se Se Ti Ti Se Se Ti Ti Se Se Ti Ti Se Se Ti Ti Se Se Ti Ti Se Se Ti Ti Se Se Ti Ti Se Se Ti Ti Se Ti B B Ti Ti B B Ti Ti B B Ti Ti B B Ti Ti B B Ti Ti B B Ti Ti B B Ti Ti B B Ti Ti B B Ti Ti B B Ti Ti B B Ti Ti B B Ti Ti B B Ti Ti B B Ti Ti B B Ti Ti B B Ti Ti B B Ti Ti B B Ti Ti B B Ti Ti B B Ti Ti B B Ti Ti B B Ti Ti B B Ti Ti B B Ti Ti B B Ti Ti B B Ti Ti B B Ti Ti B B Ti Ti B B Ti Ti B B Ti", "substrate_atoms": 64, "positions_from_the_learned_potential_A": [[6.83, 1.69, 6.87], [1.7, 0.2, 8.15], [1.71, 3.18, 8.15], [3.41, 5.07, 8.73], [1.7, 1.69, 10.06], [3.41, 13.46, 10.85], [3.41, 3.42, 10.85], [1.71, 5.07, 11.86], [0.02, 1.61, 12.87], [1.8, 0.03, 13.95], [1.68, 3.33, 13.72], [3.44, 4.96, 14.7], [1.8, 1.74, 16.0], [6.77, 13.42, 16.84], [6.47, 3.67, 17.84], [1.95, 4.66, 17.67], [6.83, 8.44, 6.87], [1.7, 6.95, 8.15], [1.71, 9.93, 8.15], [3.41, 11.82, 8.73], [1.7, 8.44, 10.06], [3.41, 6.71, 10.85], [3.41, 10.17, 10.85], [1.71, 11.82, 11.86], [6.79, 8.39, 12.87], [1.76, 6.7, 13.79], [1.61, 10.13, 13.79], [3.42, 11.84, 14.85], [1.48, 8.28, 15.75], [0.9, 6.88, 17.82], [6.76, 10.02, 16.61], [1.73, 11.66, 17.44], [3.41, 1.69, 6.87], [5.12, 0.2, 8.15], [5.12, 3.18, 8.15], [6.83, 5.07, 8.73], [5.12, 1.69, 10.06], [6.83, 13.46, 10.85], [6.83, 3.42, 10.85], [5.12, 5.07, 11.86], [3.44, 1.68, 12.88], [5.08, 0.0, 13.89], [5.22, 3.36, 13.76], [0.07, 4.96, 14.78], [5.3, 1.7, 15.93], [3.53, 0.07, 16.88], [3.94, 3.55, 16.78], [5.48, 5.89, 17.23], [3.41, 8.44, 6.87], [5.12, 6.95, 8.15], [5.12, 9.93, 8.15], [6.83, 11.82, 8.73], [5.12, 8.44, 10.06], [6.83, 6.71, 10.85], [6.83, 10.17, 10.85], [5.12, 11.82, 11.86], [3.4, 8.48, 12.87], [5.03, 6.76, 13.85], [5.14, 10.13, 13.85], [6.81, 11.85, 14.8], [4.74, 8.71, 15.99], [3.27, 6.67, 16.58], [2.59, 9.33, 17.9], [4.98, 11.65, 17.79], [6.73, 3.87, 31.53], [0.62, 1.82, 31.26], [3.09, 5.67, 30.57], [3.97, 3.54, 30.42], [6.7, 2.19, 29.21], [5.79, 4.33, 29.15], [4.78, 3.14, 28.25], [3.87, 5.28, 28.14], [6.61, 3.93, 26.97], [0.7, 1.79, 26.86], [3.07, 5.68, 25.97], [3.99, 3.54, 25.86], [6.72, 2.19, 24.7], [5.8, 4.33, 24.59], [4.79, 3.14, 23.69], [3.87, 5.28, 23.58], [6.58, 3.93, 22.41], [0.68, 1.8, 22.35], [3.05, 5.68, 21.4], [3.94, 3.52, 21.3], [6.7, 2.15, 20.17], [5.79, 4.28, 20.05], [4.75, 3.11, 19.17], [3.88, 5.24, 19.14], [1.27, 6.58, 31.53], [1.99, 4.52, 31.26], [4.45, 8.37, 30.57], [5.34, 6.24, 30.42], [1.23, 4.9, 29.21], [0.33, 7.04, 29.15], [6.15, 5.85, 28.25], [5.24, 7.98, 28.14], [1.14, 6.63, 26.97], [2.06, 4.49, 26.86], [4.44, 8.38, 25.97], [5.35, 6.24, 25.86], [1.25, 4.89, 24.7], [0.34, 7.03, 24.59], [6.15, 5.84, 23.69], [5.25, 7.98, 23.58], [1.13, 6.63, 22.41], [2.04, 4.49, 22.32], [4.45, 8.38, 21.43], [5.32, 6.26, 21.31], [1.23, 4.86, 20.16], [0.32, 7.05, 20.02], [6.16, 5.79, 19.29], [5.27, 7.99, 18.88], [2.64, 9.28, 31.53], [3.36, 7.22, 31.26], [5.82, 11.07, 30.57], [6.7, 8.95, 30.42], [2.6, 7.6, 29.21], [1.7, 9.74, 29.15], [0.69, 8.55, 28.25], [6.6, 10.69, 28.14], [2.51, 9.33, 26.97], [3.43, 7.19, 26.86], [5.8, 11.08, 25.97], [6.72, 8.94, 25.86], [2.62, 7.59, 24.7], [1.7, 9.73, 24.59], [0.7, 8.54, 23.69], [6.61, 10.68, 23.59], [2.52, 9.33, 22.43], [3.42, 7.2, 22.32], [5.83, 11.1, 21.42], [6.71, 8.94, 21.3], [2.66, 7.59, 20.11], [1.77, 9.71, 20.11], [0.75, 8.6, 19.18], [6.82, 10.75, 19.17], [4.0, 11.98, 31.53], [4.72, 9.93, 31.26], [0.35, 0.27, 30.57], [1.24, 11.65, 30.42], [3.96, 10.3, 29.21], [3.06, 12.44, 29.15], [2.05, 11.25, 28.25], [1.14, 13.39, 28.14], [3.88, 12.03, 26.97], [4.79, 9.89, 26.86], [0.34, 0.27, 25.97], [1.25, 11.64, 25.86], [3.98, 10.29, 24.7], [3.07, 12.43, 24.59], [2.06, 11.24, 23.69], [1.14, 13.39, 23.61], [3.9, 12.03, 22.43], [4.8, 9.9, 22.32], [0.33, 0.28, 21.44], [1.26, 11.65, 21.4], [4.09, 10.29, 20.15], [3.13, 12.44, 20.2], [2.21, 11.22, 19.41], [1.26, 13.39, 19.24], [5.37, 1.17, 31.53], [6.09, 12.63, 31.26], [1.72, 2.97, 30.57], [2.61, 0.84, 30.42], [5.33, 13.0, 29.21], [4.43, 1.63, 29.15], [3.42, 0.44, 28.25], [2.5, 2.58, 28.14], [5.24, 1.23, 26.97], [6.16, 12.59, 26.86], [1.71, 2.98, 25.97], [2.62, 0.83, 25.86], [5.35, 12.99, 24.7], [4.44, 1.63, 24.59], [3.43, 0.44, 23.69], [2.51, 2.58, 23.59], [5.23, 1.23, 22.42], [6.15, 12.6, 22.33], [1.68, 2.97, 21.43], [2.61, 0.85, 21.36], [5.38, 13.01, 20.06], [4.4, 1.62, 20.04], [3.41, 0.42, 19.27], [2.49, 2.45, 18.94]], "relaxed_positions_A": [[6.83, 1.69, 6.87], [1.7, 0.2, 8.15], [1.71, 3.18, 8.15], [3.41, 5.07, 8.73], [1.7, 1.69, 10.06], [3.41, 13.46, 10.85], [3.41, 3.42, 10.85], [1.71, 5.07, 11.86], [0.02, 1.62, 12.86], [1.81, 0.03, 13.93], [1.68, 3.34, 13.76], [3.44, 4.93, 14.75], [1.8, 1.72, 15.94], [6.8, 13.46, 16.9], [6.45, 3.7, 17.97], [1.96, 4.64, 17.75], [6.83, 8.44, 6.87], [1.7, 6.95, 8.15], [1.71, 9.93, 8.15], [3.41, 11.82, 8.73], [1.7, 8.44, 10.06], [3.41, 6.71, 10.85], [3.41, 10.17, 10.85], [1.71, 11.82, 11.86], [6.79, 8.36, 12.88], [1.85, 6.7, 13.84], [1.51, 10.11, 13.86], [3.43, 11.85, 14.87], [1.49, 8.27, 15.81], [0.94, 6.87, 17.92], [6.77, 10.05, 16.58], [1.72, 11.69, 17.49], [3.41, 1.69, 6.87], [5.12, 0.2, 8.15], [5.12, 3.18, 8.15], [6.83, 5.07, 8.73], [5.12, 1.69, 10.06], [6.83, 13.46, 10.85], [6.83, 3.42, 10.85], [5.12, 5.07, 11.86], [3.45, 1.69, 12.87], [5.08, 0.01, 13.9], [5.22, 3.37, 13.79], [0.05, 5.03, 14.75], [5.31, 1.69, 15.95], [3.5, 0.09, 16.95], [3.9, 3.48, 16.8], [5.52, 5.91, 17.28], [3.41, 8.44, 6.87], [5.12, 6.95, 8.15], [5.12, 9.93, 8.15], [6.83, 11.82, 8.73], [5.12, 8.44, 10.06], [6.83, 6.71, 10.85], [6.83, 10.17, 10.85], [5.12, 11.82, 11.86], [3.38, 8.52, 12.89], [4.95, 6.78, 13.91], [5.21, 10.14, 13.87], [6.82, 11.9, 14.82], [4.76, 8.7, 15.99], [3.31, 6.68, 16.58], [2.53, 9.34, 17.97], [4.96, 11.65, 17.85], [6.72, 3.89, 31.62], [0.62, 1.84, 31.35], [3.08, 5.69, 30.66], [3.96, 3.56, 30.51], [6.69, 2.21, 29.3], [5.78, 4.35, 29.24], [4.77, 3.16, 28.34], [3.86, 5.3, 28.23], [6.6, 3.95, 27.06], [0.69, 1.81, 26.95], [3.06, 5.7, 26.06], [3.98, 3.56, 25.95], [6.71, 2.21, 24.79], [5.79, 4.35, 24.68], [4.78, 3.16, 23.78], [3.86, 5.3, 23.66], [6.58, 3.94, 22.5], [0.67, 1.81, 22.41], [3.05, 5.69, 21.48], [3.94, 3.54, 21.39], [6.69, 2.17, 20.24], [5.79, 4.3, 20.15], [4.75, 3.13, 19.25], [3.91, 5.27, 19.2], [1.26, 6.59, 31.62], [1.98, 4.54, 31.35], [4.44, 8.39, 30.66], [5.33, 6.26, 30.51], [1.22, 4.92, 29.3], [0.32, 7.05, 29.24], [6.14, 5.87, 28.34], [5.23, 8.0, 28.23], [1.13, 6.65, 27.06], [2.05, 4.51, 26.95], [4.43, 8.4, 26.06], [5.34, 6.26, 25.95], [1.24, 4.91, 24.79], [0.33, 7.05, 24.68], [6.15, 5.86, 23.78], [5.24, 8.0, 23.67], [1.13, 6.65, 22.5], [2.04, 4.51, 22.4], [4.43, 8.4, 21.5], [5.32, 6.28, 21.4], [1.24, 4.88, 20.23], [0.33, 7.06, 20.12], [6.17, 5.81, 19.39], [5.27, 7.99, 19.0], [2.63, 9.3, 31.62], [3.35, 7.24, 31.35], [5.81, 11.09, 30.66], [6.69, 8.97, 30.51], [2.59, 7.62, 29.3], [1.69, 9.76, 29.24], [0.68, 8.57, 28.34], [6.59, 10.71, 28.23], [2.5, 9.35, 27.06], [3.42, 7.21, 26.95], [5.79, 11.1, 26.06], [6.71, 8.96, 25.95], [2.61, 7.61, 24.79], [1.7, 9.75, 24.68], [0.69, 8.56, 23.77], [6.6, 10.7, 23.68], [2.51, 9.35, 22.51], [3.41, 7.21, 22.39], [5.82, 11.11, 21.5], [6.69, 8.96, 21.39], [2.66, 7.61, 20.18], [1.76, 9.72, 20.18], [0.72, 8.61, 19.25], [6.79, 10.74, 19.24], [3.99, 12.0, 31.62], [4.71, 9.94, 31.35], [0.34, 0.28, 30.66], [1.23, 11.67, 30.51], [3.96, 10.32, 29.3], [3.05, 12.46, 29.24], [2.04, 11.27, 28.34], [1.13, 13.41, 28.23], [3.87, 12.05, 27.06], [4.78, 9.91, 26.95], [0.33, 0.29, 26.06], [1.24, 11.66, 25.95], [3.98, 10.31, 24.79], [3.06, 12.45, 24.68], [2.05, 11.26, 23.78], [1.13, 13.41, 23.69], [3.89, 12.05, 22.51], [4.79, 9.91, 22.39], [0.32, 0.3, 21.52], [1.26, 11.67, 21.46], [4.08, 10.29, 20.22], [3.11, 12.45, 20.27], [2.19, 11.23, 19.47], [1.26, 13.42, 19.3], [5.36, 1.19, 31.62], [6.08, 12.65, 31.35], [1.71, 2.99, 30.66], [2.6, 0.86, 30.51], [5.32, 13.02, 29.3], [4.42, 1.65, 29.24], [3.41, 0.46, 28.34], [2.49, 2.6, 28.23], [5.23, 1.25, 27.06], [6.15, 12.61, 26.95], [1.7, 3.0, 26.06], [2.61, 0.85, 25.95], [5.34, 13.01, 24.79], [4.43, 1.65, 24.68], [3.42, 0.46, 23.78], [2.5, 2.6, 23.68], [5.22, 1.25, 22.51], [6.14, 12.62, 22.39], [1.68, 2.99, 21.5], [2.61, 0.86, 21.44], [5.38, 13.02, 20.14], [4.4, 1.63, 20.14], [3.42, 0.43, 19.34], [2.5, 2.46, 19.05]], "largest_force_eV_per_A": 0.056}, "notes_on_the_results": {"warnings": ["The joined cell has rearranged, moving an atom of Ti in TiSe by 1.7 Å, and another search could end elsewhere.", "The calculated cell of TiSe differs in shape from its measured one by over 5%, so the fit and the strains may not be the real crystal's."]}, "run_times": ["structure search with the learned potential PET-MAD and D3 (184 atoms): 492 s on 16 vCPUs (AMD EPYC).", "r²SCAN+rVV10 relaxation of a slab in our DFT code, 7 runs (64 to 184 atoms): 145 to 2,263 s each on 16 vCPUs (AMD EPYC, Intel Xeon).", "r²SCAN+rVV10 single point of a slab in our DFT code, 3 runs (184 atoms): 338 to 556 s each on 60 vCPUs (Intel Xeon).", "r²SCAN+rVV10 single point of a slab in our DFT code, 4 runs (64 to 120 atoms): 94 to 272 s each on 16 vCPUs (AMD EPYC, Intel Xeon)."]}